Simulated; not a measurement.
{"formula": "AgBi5S8", "space_group": "F-43m", "property": "orbital make-up of the electronic states", "method": {"name": "r²SCAN+rVV10, with Löwdin's projections of the states", "program": "our DFT code", "known_error": "In our tests on 61 crystals, our DFT code and VASP agreed within 0.05 eV on a centre and 1 point on a share nine times in ten, but another choice of orbitals often changes a share by 10 to 60% of itself, and typically moves a centre by 0.1 eV, or by 0.3 for an early metal's d and 0.7 for a metal's p."}, "notes": ["Our DFT code projects the states on free atoms' orbitals, made orthogonal by Löwdin's method, and our own script averages over energy, so counts and shares are approximate.", "A shell's centre is the mean energy of the middle 80% of its filled states, over all its element's atoms, and its marks are the means around their 10% and 90% points. Its count includes its share of the bonds, so a formally empty shell has one too.", "Energies are from the valence-band top, and states are counted down to −12 eV, or −17 for Bi 6s, Bi 6p and S 3p. A shell may have gaps between its marks, so its centre is a mean and needn't be a level. Weight in a distant band can pull a mark far out, and the centre too.", "The shares of the highest filled and the lowest empty state are means over any states that are degenerate with them. Those within 0.3 eV can differ, since a flatter band nearby can outweigh that state.", "The rest of the states lies in shells that aren't named, such as most elements' outer s, or in no orbital, as between the atoms. Most metals' empty p shells aren't projected on, so their neighbours' counts and shares take in part of that weight.", "These states are calculated without spin–orbit coupling, which would split Bi 6p.", "The remaining notes are on the crystal's structure and ground state.", "r²SCAN+rVV10 puts Cu's and Ag's filled d levels too high, so such a compound's gap is typically 0.6 to 1.1 eV too narrow, and can close.", "With spin–orbit coupling a gap in r²SCAN+rVV10 is usually too narrow, so it needn't be nearer the real one than the gap without."], "values": {"filled_shells": {"Ag 4d": {"electrons_per_atom": 9.8, "centre_eV": -2.73, "lower_mark_eV": -3.8, "upper_mark_eV": -1.0}, "Bi 6s": {"electrons_per_atom": 2.0, "centre_eV": -9.9, "lower_mark_eV": -13.6, "upper_mark_eV": -2.4}, "Bi 6p": {"electrons_per_atom": 2.1, "centre_eV": null, "lower_mark_eV": null, "upper_mark_eV": -1.8}, "S 3p": {"electrons_per_atom": 4.7, "centre_eV": -2.29, "lower_mark_eV": -4.9, "upper_mark_eV": -0.4}}, "shares_within_0.3_eV_of_the_valence_band_top_percent": {"S 3p": 77, "Bi 6s": 13, "Ag 4d": 4, "Bi 6p": 2, "the rest": 3}, "shares_within_0.3_eV_of_the_conduction_band_bottom_percent": {"Bi 6p": 63, "S 3p": 15, "Bi 6s": 1, "the rest": 20}, "shares_of_the_highest_filled_state_percent": {"S 3p": 77, "Bi 6s": 14, "Ag 4d": 4, "Bi 6p": 3, "the rest": 3}, "shares_of_the_lowest_empty_state_percent": {"Bi 6p": 61, "S 3p": 8, "the rest": 31}}, "structure": {"cell": {"a": 11.561}, "sites": [["Ag", "4a", 0, 0, 0], ["Bi", "4c", 0.25, 0.25, 0.25], ["Bi", "16e", 0.6295, 0.6295, 0.6295], ["S", "16e", 0.3829, 0.3829, 0.3829], ["S", "16e", 0.87, 0.87, 0.87]], "relaxed_in": "r²SCAN+rVV10", "starting_structure": "a calculated one from the Alexandria database"}, "ground_state": {"method": "r²SCAN+rVV10", "program": "our DFT code", "energy_above_hull_meV_per_atom": 65, "magnetic_order": "none"}, "notes_on_the_results": {"notes": ["Part of Bi 6p lies far down, among the s bands, which pull its lower mark down to −12.2 eV, and can pull its centre too, which comes out at −4.32 eV, so neither is given as a value."]}, "run_times": {"this_property": ["Our DFT code, r²SCAN+rVV10 single point with density of states (14 atoms, 4×4×4 k-mesh, 9×9×9 k-mesh for the density of states): 26 s on 16 vCPUs (AMD EPYC)."]}}